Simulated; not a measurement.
{"formula": "Sc2Ni2Cu", "space_group": "C2/c", "property": "orbital make-up of the electronic states", "method": {"name": "r²SCAN, with Löwdin's projections of the states", "program": "our DFT code", "known_error": "In our tests on 61 crystals, our DFT code and VASP agreed within 0.05 eV on a centre and 1 point on a share nine times in ten, but another choice of orbitals often changes a share by 10 to 60% of itself, and typically moves a centre by 0.1 eV, or by 0.3 for an early metal's d and 0.7 for a metal's p."}, "notes": ["Our DFT code projects the states on free atoms' orbitals, made orthogonal by Löwdin's method, and our own script averages over energy, so counts and shares are approximate.", "A shell's centre is the mean energy of the middle 80% of its filled states, over all its element's atoms, and its marks are the means around their 10% and 90% points. Its count includes its share of the bonds, so a formally empty shell has one too.", "Energies are from the Fermi level, and states are counted down to −12 eV, or −17 for Sc 3d. A shell may have gaps between its marks, so its centre is a mean and needn't be a level. Weight in a distant band can pull a mark far out, and the centre too.", "Densities of states are of both spins, and are converged to about 5%, except beside narrow peaks and in dips. Those at the Fermi level are averaged over about 0.1 eV, so beside a steep edge they take in its tail.", "The rest of the states lies in shells that aren't named, such as most elements' outer s, or in no orbital, as between the atoms. Most metals' empty p shells aren't projected on, so their neighbours' counts and shares take in part of that weight.", "The d shell of Sc is wide enough to take in part of the neighbours' states, so its weight in the filled states and at the Fermi level can be too high."], "structure": {"cell": {"a": 8.811, "b": 4.938, "c": 7.267, "beta": 106.29}, "sites": [["Sc", "8f", 0.149, 0.1462, 0.1489], ["Ni", "8f", 0.1336, 0.363, 0.5007], ["Cu", "4e", 0, 0.6785, 0.25]], "relaxed_in": "r²SCAN", "starting_structure": "a calculated one from the Alexandria database"}, "values": {"filled_shells": {"Sc 3d": {"electrons_per_atom": 1.9, "centre_eV": -2.2, "lower_mark_eV": -4.2, "upper_mark_eV": -0.3}, "Ni 3d": {"electrons_per_atom": 8.9, "centre_eV": -2.1, "lower_mark_eV": -3.4, "upper_mark_eV": -1.1}, "Cu 3d": {"electrons_per_atom": 9.7, "centre_eV": -3.31, "lower_mark_eV": -3.9, "upper_mark_eV": -1.8}}, "states_at_the_fermi_level_per_eV_per_atom": 0.6, "mean_states_per_eV_per_atom_in_ranges_from_the_fermi_level": {"−1.5 to 0 eV": 0.95, "−0.3 to 0 eV": 0.61, "0 to 0.3 eV": 0.67, "0 to 1.5 eV": 0.91}, "shares_at_the_fermi_level_percent": {"Sc 3d": 48, "Ni 3d": 22, "Cu 3d": 3, "the rest": 26}, "states_at_the_fermi_level_per_eV_per_atom_of_its_element": {"Sc 3d": 0.73, "Ni 3d": 0.34, "Cu 3d": 0.098}}, "ground_state": {"method": "r²SCAN", "program": "our DFT code", "energy_above_hull_meV_per_atom": 13, "magnetic_order": "none"}, "notes_on_the_results": {"notes": ["Within 1.5 eV of the Fermi level the density of states, per eV and atom and averaged over about 0.1 eV, is highest (2.03) at −1.35 eV. It stays above half of that from −2.98 to −1.07 eV, which reaches beyond those 1.5 eV. Within 1.5 eV of the Fermi level it is lowest (0.53) at −0.55 eV.", "The remaining notes are on the crystal's structure and ground state.", "Another structure of this formula, one from Alexandria in space group Immm, lies 13 meV per atom below the crystal."]}, "run_times": {"this_property": ["Our DFT code, r²SCAN single point with density of states (10 atoms, 405 k-points, 2,560-point k-mesh for the density of states): 41 s on 16 vCPUs (AMD EPYC)."]}}